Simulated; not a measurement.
{"formula": "NpOBr4", "space_group": "I4/m", "property": "magnetic ordering temperature, exchange couplings and magnons", "method": {"name": "r²SCAN+rVV10 fit to collinear orders' energies, with a classical Monte Carlo", "program": "The DFT code and UppASD 6.0.2", "known_error": "Our tests had too few crystals with such spins to give its error."}, "notes": ["The couplings are from the energies of collinear orders, with the relaxed crystal held. 12 runs were made, in cells of up to 24 atoms. The k-meshes have 16 to 36 points.", "The Curie–Weiss temperature is much rougher than an ordering temperature, and can have the wrong sign where couplings compete.", "With the same couplings, quantum spins S would have mean-field and Curie–Weiss temperatures (S + 1)/S times as large as these classical ones.", "The remaining notes are on the crystal's structure and ground state.", "A partly filled 5f shell has several states in r²SCAN, and a calculation can end in one that is up to 0.1 eV per atom above the lowest, with another gap and another ranking of the magnetic orders.", "The ground state's moments on neptunium are the spins alone, without the orbital moments that spin–orbit coupling brings. The real moments on neptunium, and their order, may be quite different, or they may vanish.", "r²SCAN puts the filled 5f levels of neptunium too high and the empty ones too low, so the real gap may be much wider than r²SCAN's, as it was by 1.5 to 2 eV in our tests of three dioxides.", "With spin–orbit coupling a gap in r²SCAN+rVV10 is usually too narrow, so it needn't be nearer the real one than the gap without.", "r²SCAN+rVV10 can choose the wrong magnetic order, or give one to a crystal that really has none."], "caution": "Some of these results are doubtful; see the notes after them.", "structure": {"cell": {"a": 9.384, "c": 4.051}, "sites": [["Np", "2a", 0, 0, 0], ["O", "2b", 0, 0, 0.5], ["Br", "8h", 0.0725, 0.2697, 0]], "relaxed_in": "r²SCAN+rVV10", "starting_structure": "a calculated one from the Alexandria database"}, "values": {"neel_temperature_K": null}, "ground_state": {"method": "r²SCAN+rVV10", "program": "dft", "energy_above_hull_meV_per_atom": 60, "magnetic_order": "antiferromagnetic"}, "notes_on_the_results": {"notes": ["Because of the f moments of Np, none of the figures below is given as a value.", "They are fitted to E = −Σ J e·e over pairs of unit vectors, so a positive J favours parallel spins. There are 3 couplings, out to 8.1 Å, which take in those of longer bonds. The fit misses the energies by 0.03 meV per spin, where those energies span 10 meV per spin. The spins are Np 1.0 μB, as their shares of the net moment when all are parallel. Spin–orbit coupling is left out, and the functional describes the f moments of Np badly, so what follows may be far from the truth.", "The chief couplings in meV, each with the first atom's number of such neighbours and how their spins lie: Np–Np −4.78 (2 at 4.05 Å, opposed), −0.13 (8 at 6.94 Å, half opposed), +0.20 (2 at 8.10 Å, parallel).", "All of one atom's couplings add up to: Np +9.96 meV. In such a sum each counts as positive where it favours this order. In the model, parallel spins lie 10 meV per spin above this order, with the structure held.", "In the model this order is stable against every small turn, so no spiral, canting or other order lies lower.", "In a classical Monte Carlo (UppASD) it orders at 1.1 K, against 39 K in mean field. Its couplings of over a twentieth of the strongest join the spins only into chains. The Monte Carlo's figure then rests on what little holds the order together, and on the shape of the sample that was simulated, so it isn't given as a value. Whether and where the real crystal orders would also depend on quantum fluctuations and on the anisotropy, which is left out. The Curie–Weiss temperature is −39 K for these classical spins.", "Magnons, by UppASD's linear spin-wave theory without anisotropy: their band is 22 meV wide, and long waves travel at 13 km/s in the fastest direction. The long waves' speed in the slowest direction couldn't be settled."]}, "run_times": {"this_property": ["r²SCAN+rVV10 single point, 10 runs (spin-polarised): from 37 s (24 atoms, 18 k-points) to 2.2 min (24 atoms, 20 k-points) on 16 vCPUs, summing to 13 min.", "r²SCAN+rVV10 single point, 2 runs (12 atoms, 24 k-points, spin-polarised): 43 to 49 s each on 4 vCPUs (Intel Xeon).", "UppASD, classical Heisenberg Monte Carlo temperature scan with the model's ground state and spin waves (2 spins and 12 couplings per cell, supercells of some thousands of spins): 18 s on 16 vCPUs (Intel Xeon).", "Together these used 3.6 vCPU-hours."]}}